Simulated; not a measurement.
{"formula": "MnN2Cl2", "space_group": "C2/m", "property": "band gap", "method": {"name": "HSE06, without phonons or spin–orbit coupling", "program": "dft"}, "notes": ["Whether the gap is direct is judged in the zone of the magnetic cell, which is 4 times as large as the crystal's primitive cell and folds its bands.", "Excitations within a partly filled d shell can absorb light far below this gap.", "The remaining notes are on the crystal's structure and ground state.", "r²SCAN+rVV10 can choose the wrong magnetic order, or give one to a crystal that really has none."], "caution": "The crystal's structure or ground state is in some doubt; see the notes after the results.", "structure": {"cell": {"a": 6.36, "b": 3.653, "c": 9.273, "beta": 96.99}, "sites": [["Mn", "2a", 0, 0, 0], ["N", "4i", 0.0502, 0, 0.4561], ["Cl", "4i", 0.3594, 0, 0.151]], "relaxed_in": "r²SCAN+rVV10", "starting_structure": "a calculated one from the Alexandria database"}, "values": {"band_gap_eV": 5.22, "gap_type": "indirect, but nearly direct", "least_direct_gap_eV": 5.24}, "ground_state": {"method": "r²SCAN+rVV10", "program": "dft", "energy_above_hull_meV_per_atom": 5, "band_gap_eV": 3.34, "magnetic_order": "antiferromagnetic"}, "notes_on_the_results": {"notes": ["The remaining notes are on the crystal's structure and ground state.", "In its magnetic order, a distortion shifts atoms by up to 0.01 Å, which is averaged out in the structure that is given."], "on_the_method": {"known_error": "We have no test on such salts of divalent manganese, and in our tests on ten ionic halides without moments, to which it gave 4 to 6 eV, HSE06 was 1.1 to 2.6 eV narrower than the measured band gap."}}, "run_times": {"this_property": ["HSE06 single point with band energies (20 atoms, 12 k-points, bands at 10 k-points, spin-polarised): 22 s on 16 vCPUs (AMD EPYC)."]}}